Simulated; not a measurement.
{"formula": "ZrTiRh", "space_group": "P4/nmm", "property": "plasma frequency and Fermi velocity", "method": {"name": "r²SCAN", "program": "The DFT code and BoltzTraP2 26.3.1", "known_error": "In our tests on 28 metals, its plasma frequencies missed the measured ones by 13% in the median and were mostly too high, most of all in the magnets Fe and FeSn, at 1.7 and 2.6 times the measured."}, "notes": ["BoltzTraP2 interpolated the bands from 198 irreducible k-points. The sums over the Fermi surface are at 300 K, without spin–orbit coupling. The plasma frequency is Drude's, unscreened. All electrons are taken to have one mean free path λ, which isn't calculated. Correlations that make electrons heavier are left out."], "values": {"plasma_frequency_eV": 3.45, "rms_fermi_velocity_1e5_m_per_s": 3.68, "resistivity_times_mean_free_path_1e-16_ohm_m2": 16.6, "lowest_plasma_frequency_eV": 2.55, "highest_plasma_frequency_eV": 3.82, "resistivity_times_mean_free_path_along_best_axis_1e-16_ohm_m2": 13.6, "resistivity_times_mean_free_path_along_worst_axis_1e-16_ohm_m2": 29.0}, "structure": {"origin_choice": 2, "cell": {"a": 3.154, "c": 10.402}, "sites": [["Zr", "2c", 0.25, 0.25, 0.1039], ["Ti", "2c", 0.25, 0.25, 0.4181], ["Rh", "2c", 0.25, 0.25, 0.7245]], "relaxed_in": "r²SCAN", "starting_structure": "a calculated one from the Open Quantum Materials Database"}, "ground_state": {"method": "r²SCAN", "program": "dft", "energy_above_hull_meV_per_atom": 75, "magnetic_order": "none"}, "notes_on_the_results": {"notes": ["The plasma frequency is 3.82 eV in the ab plane and 2.55 along c, with a root mean square of 3.45. On their own k-mesh, these sums have 0.58 states per eV and atom at the Fermi level.", "The resistivity times λ is 13.6 × 10⁻¹⁶ Ω m² in the ab plane and 29.0 along c, with a harmonic mean of 16.6.", "The remaining notes are on the crystal's structure and ground state.", "The crystal lies 75 meV per atom above another structure of this formula, one from Alexandria in space group Imma."]}, "run_times": {"this_property": ["r²SCAN single point with band energies, 3 runs (6 atoms, 486 k-points): from 10 s (bands at 84 k-points) to 13 s (bands at 320 k-points) on 4 vCPUs (AMD EPYC), summing to 35 s.", "BoltzTraP2, band interpolation and Boltzmann transport, 2 runs (6 atoms, 6 bands): 4 s (84 irreducible k-points) and 5 s (198 irreducible k-points) on 4 vCPUs (Intel Xeon).", "Together these used 2.9 vCPU-minutes."]}}